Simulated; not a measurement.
{"formula": "Sr2RhIrAl4", "space_group": "Amm2", "property": "electric field gradients and quadrupole couplings", "method": {"name": "r²SCAN", "program": "dft", "known_error": "These runs use's own PAW data, which differ from the ground state's."}, "notes": ["The gradients are for atoms at rest. Vzz is the tensor's principal value of largest size. A coupling is the size of eQVzz/h, for the isotope's tabulated quadrupole moment Q (Stone, IAEA, INDC(NDS)-0833, 2021). A site's number counts its element's sites in the structure's order.", "Spin–orbit coupling is left out, which can move the gradients at and beside Ir. In our tests it moved some heavy elements' by next to nothing, and Bi's in Bi₂Se₃ by over half."], "structure": {"cell": {"a": 7.29, "b": 4.229, "c": 11.495}, "sites": [["Sr", "2a", 0, 0, 0], ["Sr", "2b", 0.5, 0, 0.0964], ["Rh", "2a", 0, 0, 0.2651], ["Ir", "2b", 0.5, 0, 0.8295], ["Al", "4c", 0.1874, 0, 0.7339], ["Al", "4c", 0.3128, 0, 0.3613]], "relaxed_in": "r²SCAN", "starting_structure": "a calculated one from the Open Quantum Materials Database"}, "values": {"sites": {"Sr1": {"Vzz_1e21_V_per_m2": -7.95, "asymmetry": 0.67, "isotope": "87Sr", "quadrupole_coupling_size_MHz": 58.6, "highest_NQR_line_MHz": 9.41}, "Sr2": {"Vzz_1e21_V_per_m2": -9.61, "asymmetry": 0.57, "isotope": "87Sr", "quadrupole_coupling_size_MHz": 70.9, "highest_NQR_line_MHz": 11.5}, "Rh": {"Vzz_1e21_V_per_m2": 7.5, "asymmetry": 0.03}, "Ir": {"Vzz_1e21_V_per_m2": 21.9, "asymmetry": 0.09, "Vzz_axis": "along c", "isotope": "191Ir", "quadrupole_coupling_size_MHz": 433, "highest_NQR_line_MHz": 217}, "Al1": {"Vzz_1e21_V_per_m2": 3.89, "asymmetry": 0.16, "isotope": "27Al", "quadrupole_coupling_size_MHz": 13.8, "highest_NQR_line_MHz": 4.12}, "Al2": {"Vzz_1e21_V_per_m2": 4.02, "asymmetry": 0.14, "isotope": "27Al", "quadrupole_coupling_size_MHz": 14.2, "highest_NQR_line_MHz": 4.26}}}, "ground_state": {"method": "r²SCAN", "program": "dft", "energy_above_hull_meV_per_atom": null, "magnetic_order": "none"}, "notes_on_the_results": {"notes": ["By Löwdin's projections in the DFT code, Ir's d orbitals hold 8.25 electrons, and dxy + dx²−y² − (dxz + dyz)/2 − dz² is −0.09, with z along the axis of Vzz. These counts move charge from anions to cations, so they compare only between sites with like neighbours, and to about 0.03 electron. A positive imbalance makes Vzz more positive, but uneven p orbitals, which aren't counted, often outweigh it.", "The gradient at Ir is less sure than the known error says.", "At Sr1, Sr2, Rh, Al1 and Al2, a coarser mesh of k-points may change the gradient by up to a quarter, or by 0.04 × 10²¹ V/m² where it is small.", "The remaining notes are on the crystal's structure and ground state.", "We don't give the energy above the hull, which is in doubt."]}, "run_times": {"this_property": ["r²SCAN single point with electric field gradients (8 atoms, 2,240 k-points): 1.8 min on 4 vCPUs (Intel Xeon).", "r²SCAN single point with electric field gradients on a coarser k-mesh as a check (8 atoms, 1,120 k-points): 92 s on 4 vCPUs (Intel Xeon).", "r²SCAN single point (8 atoms, 540 k-points): 35 s on 4 vCPUs (AMD EPYC).", "Together these used 16 vCPU-minutes."]}}